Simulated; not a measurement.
{"formula": "MgO", "space_group": "Fm-3m", "property": "point defect", "of": {"defect": "Co on Mg's site"}, "method": {"name": "HSE06 supercell at one k-point, with the atoms relaxed from where r²SCAN left them after a search in PBEsol, and corrected for its size, with r²SCAN's changes of energy in a larger supercell of 160 atoms", "program": "VASP 6.6.1, with our DFT code for the band gap and the permittivities, and pydefect 0.10.1 for the correction", "known_error": "Twelve levels of V to Ni in five semiconductors, none an oxide or halide, lay 0.2 eV too near the valence band on average and up to 0.75; those tests had no larger supercell and no relaxation in the hybrid. This method failed a later check on 3d metals on a host atom's site, though it would have passed without the cases in Ge. It missed 10 of 29 measured levels, and we allowed at most a fifth. With each missed one put at a band edge, it was off by 22% of the gap on average, and a guess of mid-gap by 22%. That leaves out 16 more, which it hadn't settled or hadn't been run for. Of the 14 in hosts other than Ge it missed 1, and was off by 9%, against that guess's 22%."}, "notes": ["Where Co has a partly filled d or f shell, its levels are less sure, since its starting structures and spins come from semilocal functionals, and a hybrid too can misplace such a shell.", "Only the nearest neighbours are listed, so longer bonds may be left out.", "The remaining notes are on the crystal's structure and ground state.", "The gap in r²SCAN is typically 20 to 30% too narrow, by our tests."], "caution": "Some of these results are doubtful; see the notes after them.", "values": {"host_band_gap_eV": 6.54, "stable_charges": [2, 1, 0, -1], "transition_levels": [{"charges": "+2/+1", "above_valence_band_eV": 0.32, "below_conduction_band_eV": 6.22}, {"charges": "+1/0", "above_valence_band_eV": 1.63, "below_conduction_band_eV": 4.91}, {"charges": "0/-1", "above_valence_band_eV": 5.14, "below_conduction_band_eV": 1.4}], "capture_of_a_carrier": {"charge_before": -1, "captures": "hole", "zero_phonon_line_eV": 5.14, "relaxation_energy_eV": 1.18, "mean_phonon_energy_meV": 77, "huang_rhys_factor": 15.3, "classical_barrier_to_nonradiative_capture_eV": 3.32, "emission_peak_if_radiative_eV": 3.96, "emission_width_at_300_K_eV": 0.75}}, "structure": {"cell": {"a": 4.204}, "sites": [["Mg", "4a", 0, 0, 0], ["O", "4b", 0.5, 0.5, 0.5]], "relaxed_in": "r²SCAN", "starting_structure": "a measured one from the Crystallography Open Database"}, "ground_state": {"method": "r²SCAN", "program": "our DFT code", "energy_above_hull_meV_per_atom": 0, "magnetic_order": "none"}, "notes_on_the_results": {"notes": ["Charges from +3 to −1 were calculated, in a supercell of 78 atoms whose images lie 9.9 Å apart. There, at one mean-value k-point, away from Γ, VASP relaxed 23 defect structures with PBEsol, and then, with r²SCAN, the best at each charge that the defect held. A relaxation stops, often at its first step in the second functional, once it is predicted to gain under 4 meV more in the first or 8 meV in the second, and that gain is counted. One that runs out of steps may have up to 50 meV left. The size correction (after Kumagai and Oba) uses a static permittivity of 9.8.", "VASP then relaxed the perfect cell and five of the defect's structures in HSE06, on the same lattice. The perfect cell's atoms hardly moved. The valence-band top is the perfect cell's highest level, moved by r²SCAN's step from its k-point to the true top, and the gap of 6.5 eV is HSE06's by our DFT code.", "With r²SCAN, VASP also relaxed the states that are stable or nearly so in a larger supercell, of 160 atoms whose images lie 12.6 Å apart, and corrected them likewise. That changed their energies by −0.13 eV at +2, −0.02 eV at +1, −0.09 eV at 0 and −0.02 eV at −1. HSE06 wasn't run in that cell, and its energies at those charges are given the same changes. A still larger cell might move a level by up to as much again, either way.", "As the Fermi level rises through the gap, the defect's charge goes from +2 to +1, then 0, then −1. (+2/+1) lies 0.32 eV above the valence-band top and 6.22 eV below the conduction-band bottom. (+1/0) lies 1.63 eV above the valence-band top and 4.91 eV below the conduction-band bottom. (0/−1) lies 5.14 eV above the valence-band top and 1.40 eV below the conduction-band bottom.", "Counting from the valence-band top, the study from r²SCAN's energies, in the same gap, has (+2/+1) at 0.82 eV; (+1/0) at 2.41 eV; (0/−1) at 4.91 eV.", "At a charge of +1, it has 6 O at 1.98 Å, where Mg had 6 O at 2.10 Å. At a charge of 0, with three unpaired electrons and 91% of the atoms' spin on one Co, it has 6 O at 2.11 to 2.13 Å, where Mg had 6 O at 2.10 Å. At a charge of +2, with one unpaired electron and 85% of the atoms' spin on one Co, it has 6 O at 1.92 Å, where Mg had 6 O at 2.10 Å. At a charge of −1, with two unpaired electrons and 94% of the atoms' spin on one Co, it has 6 O at 2.21 Å, where Mg had 6 O at 2.10 Å.", "The defect's own relaxation in HSE06 gained 0.07 eV at +3, 0.04 eV at +2, 0.00 eV at +1, 0.04 eV at 0 and 0.00 eV at −1.", "At a charge of −1 the defect can capture a hole from the valence-band top, which frees 5.14 eV. The atoms then move, by 1.1 amu^½ Å in mass-weighted distance, and give 1.18 eV to phonons, so the emission peaks at 3.96 eV. Of that relaxation, 0.54 eV is the correction for the cell's size, mostly for the ions' polarisation beyond it. The motion and its forces are only those within the cell. By the forces that set off that motion, the phonons' mean energy is 77 meV, and so the Huang–Rhys factor is 15. That makes the band 0.71 eV wide at half its height in the cold, and 0.75 eV at 300 K. The two states' parabolas cross 3.3 eV up, which is the classical barrier to capture without light. Any error in HSE06's gap passes into these energies. Stiff modes rule the phonons' mean energy, so the Huang–Rhys factor is a lower bound. This isn't the light of a transition within Co's own d or f shells, which wasn't calculated. In our one test, HSE06 put the emission of C in GaN 0.6 eV too low.", "HSE06 often makes so wide a gap too narrow, by a few tenths of an eV or, in the widest, by over 2 eV, so levels may lie further from one edge or both than is given, and one just inside the true gap may be missed.", "The functionals r²SCAN and HSE06 agree that this defect can turn positive (a donor level) or negative (an acceptor level), and that it is stable at a charge of +2, +1, 0 and −1. A level counts here however deep it is, and needn't dope the crystal. The defect has no settled list of charges in DD-RSH-CAM. Of the levels that can be compared, (+1/0) differs most: r²SCAN and HSE06 put it 37% and 25% of the way up their gaps, and differ by 12% of the gap. Levels that aren't settled in DD-RSH-CAM are left out of this comparison, and the functionals may differ more on those. These results aren't independent: each hybrid starts from r²SCAN's structures and spins and tries no other charge, and r²SCAN takes HSE06's band edges.", "Across a series of dopants on Mg's site in this crystal, r²SCAN and HSE06 mostly agree on the trend of the levels that both give as values. Among 6 dopants, 26 pairs of those levels have the same charges and lie at least 5% of the gap apart in some functional, and both put 25 of these pairs in the same order. That leaves out any level that one of them doesn't settle, on which they may agree less. On whether a dopant can turn positive, negative, both or neither anywhere in the gap, they agree for 7 of the 9 whose stable charges both give. DD-RSH-CAM has too few of those levels to be compared.", "The remaining notes are on the crystal's structure and ground state.", "Learned potentials relaxed some other structures of this formula and put them higher, and DFT didn't calculate them, so one may still be lower."]}, "run_times": {"this_property": ["Our DFT code, r²SCAN single point (2 atoms, 8×8×8 k-mesh): 4 s on 4 vCPUs (Intel Xeon).", "Our DFT code, HSE06 single point (2 atoms, 7×7×7 k-mesh): 2 s on 16 vCPUs (Intel Xeon).", "Our DFT code, r²SCAN single point with band energies (2 atoms, 10×10×10 k-mesh, bands at 4 k-points): 6 s on 4 vCPUs (Intel Xeon).", "Our DFT code, r²SCAN DFPT Γ-point phonons, permittivity and Born charges with their ground state (2 atoms, 8×8×8 k-mesh, further k-points of its own for the field's response): 7 s on 4 vCPUs (Intel Xeon).", "pydefect, finite-size charge corrections, 33 runs: 2 to 4 s each on 4 vCPUs (AMD EPYC), summing to 78 s.", "Its runs, timed or not, include those on the perfect crystal, and the semilocal search for the defect's structures."]}}